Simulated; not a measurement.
{"formula": "Rb2IF", "space_group": "P4/nmm", "property": "band gap", "method": {"name": "HSE06, without phonons or spin–orbit coupling, but for the values that name the coupling", "program": "dft"}, "notes": ["The change that spin–orbit coupling makes to the gap is from HSE06 made self-consistent with it."], "values": {"band_gap_eV": 5.23, "gap_type": "direct", "valence_top_at": "Γ", "conduction_bottom_at": "Γ", "least_direct_gap_eV": 5.23, "band_gap_with_spin_orbit_eV": 4.9, "least_direct_gap_with_spin_orbit_eV": 4.9}, "structure": {"origin_choice": 2, "cell": {"a": 5.195, "c": 10.253}, "sites": [["Rb", "2a", 0.75, 0.25, 0], ["Rb", "2c", 0.25, 0.25, 0.3387], ["I", "2c", 0.25, 0.25, 0.7], ["F", "2c", 0.25, 0.25, 0.085]], "relaxed_in": "r²SCAN+rVV10", "starting_structure": "a calculated one from the Alexandria database"}, "ground_state": {"method": "r²SCAN+rVV10", "program": "dft", "energy_above_hull_meV_per_atom": 0, "band_gap_eV": 4.69, "band_gap_with_spin_orbit_eV": 4.39, "magnetic_order": "none"}, "notes_on_the_results": {"notes": ["The valence bands are as high at Z, to within 0.01 eV."], "on_the_method": {"known_error": "In our tests on ten ionic halides to which it gave 4 to 6 eV, HSE06 was 1.1 to 2.6 eV narrower than the measured band gap."}}, "run_times": {"this_property": ["HSE06 single point with band energies, 2 runs (8 atoms, 18 k-points): 11 s (bands at 1 k-point) and 14 s (bands at 4 k-points) on 16 vCPUs (Intel Xeon).", "HSE06+SOC single point with band energies (8 atoms, 18 k-points, bands at 1 k-point): 48 s on 16 vCPUs (Intel Xeon).", "Together these used 19 vCPU-minutes."]}}